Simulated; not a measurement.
{"fragment": "CH3CNCH2", "formula": "C3H5N", "face": "θ-CuAl₂(101)", "about": "Part of a network of reactions for the thermal atomic layer deposition of CuAl2 on itself. The slab was cut from the crystal at rev-vdW-DF2's lattice (a = 6.044, c = 4.870 Å), and is 6.3 Å thick, with its lowest 42% of atoms held and Al and Cu outermost. In rev-vdW-DF2 its surface energy is 20% above that of the lowest face that was tried, (001), at chemical potentials midway between those of the film's equilibria with its two neighbouring solids. In rev-vdW-DF2's tests of this slab with Cl, CO and an adatom, a finer k-mesh than the energies' moved an energy of adsorption by up to 0.03 eV (2.5%), a wider cell (where the site was the same) by 0.01 eV (1.1%), and more held layers by 0.11 eV (10.4%), where the percentages are of those energies' mean size. By rev-vdW-DF2's static energies this ending would take up more Al even at the film's Al-poor limit, so a lone fragment here binds to a face that would probably be partly covered. The film is taken to be this form of the crystal, though it may grow in another, or be amorphous.", "method": "Plane-wave PAW DFT. rev-vdW-DF2 made the structures and vibrations, from starts that learned potentials proposed, and r²SCAN+rVV10, optB88-vdW and RPBE are single points on those structures. optB88-vdW is close kin to rev-vdW-DF2, so their agreement shows little, and RPBE has no dispersion, so it binds large fragments too weakly. A star marks what is adsorbed. Each fragment is alone in its cell on a clean face, where a film that grows is crowded and rough. Energies are electronic, with no zero-point energy unless they say so. The slab is Al48Cu24, with its lowest 30 atoms held, in a cell of 1.41 nm² by 22.5 Å, with a dipole correction. Its k-mesh is 2×2 shifted for structures and 3×3 shifted for energies, which are extrapolated from a Gaussian smearing of 0.2 eV. Each energy had a search for lower electronic states. rev-vdW-DF2's also tested for a magnet, and the other methods have spin only where it found one. Free molecules and solids were relaxed in rev-vdW-DF2 too, in cells and meshes of their own, and each method has one cutoff for them and the slab. Atoms count as bonded within 1.22 times the sum of their covalent radii plus 0.1 Å, and hollows of different stacking aren't told apart. Wavenumbers are with the slab held still, so by the reduced mass the stretch of a bond to one of its atoms is too low, by up to about half where that atom is much the lighter.", "search": "The learned potential PET-MAD relaxed 112 starts, which were made by docking it at random sites. It then tried 64 changes to the lowest. Another learned potential relaxed 144 more starts. DFT relaxed 3 of the proposed structures.", "known_errors": ["Against 9 binding energies of H, O and small molecules on Ru, Rh and Ir, derived from measurements, the mean absolute error was 0.33 eV (29% of the mean size) in rev-vdW-DF2, 0.49 (43%) in r²SCAN+rVV10, 0.33 (29%) in optB88-vdW and 0.29 (25%) in RPBE. In rev-vdW-DF2, all of them were too strong. RPBE's error is mostly that of NH₃ and two alkanes, which it binds too weakly or not at all. In rev-vdW-DF2, 7 differences between them of over 0.2 eV (0.61 on average) were 25% off, and 100% had the right sign. So rev-vdW-DF2 missed our pass mark (0.2 eV and 25%, with differences under 50% off and 85% right in sign). Trends between faces are barely tested. No measured case had a halogen, a precursor or a large ligand, or was on Mo or a compound.", "A random 75 early fragments were searched again, about three times as hard and from another seed. In rev-vdW-DF2 that found a state over 0.1 eV lower (3% of a mean formation energy) in 6 of them, by at most 0.8 eV. The larger ones among them had had about 50 to 65 starts on PET-MAD, where later ones have 112."], "formation_energy_eV": {"reaction": "3 CH4(g) + NH3(g) → CH3CNCH2* + 5 H2(g)", "rev-vdW-DF2": 3.19, "r²SCAN+rVV10": 3.46, "optB88-vdW": 3.1, "RPBE": 4.53, "range": "1.43 eV, 40% of their mean size (0.36 eV without RPBE)", "signs": "agree"}, "in_rev-vdW-DF2": {"bonded": "C to 1 Al; N to 1 Al and 1 Cu; C to 1 Al and 1 Cu", "bonds_to_the_slab_Å": {"C1–Al(s)": [2.1], "N4–Al(s)": [1.99], "N4–Cu(s)": [2.17], "C5–Al(s)": [2.06], "C5–Cu(s)": [2.16]}, "own_bonds_Å": {"C1–H2": 1.1, "C1–H3": 1.1, "C1–N4": 1.46, "N4–C5": 1.36, "C5–C6": 1.5, "C6–H7": 1.1, "C6–H8": 1.1, "C6–H9": 1.1}, "bader_charge_e": -1.68, "bader_charges_e": {"C1": -0.27, "H2": 0.03, "H3": 0.03, "N4": -1.34, "C5": -0.19, "C6": 0.01, "H7": 0.02, "H8": 0.01, "H9": 0.02}, "work_function_eV": {"clean": 4.6, "with_it": 4.17}, "d_band_centre_of_the_bonded_atoms_when_clean_eV": -3.3, "largest_move_of_a_slab_atom_Å": 0.37, "poses_and_their_eV_above_it_on_the_structures_mesh": [["C to 1 Al; N to 1 Al and 1 Cu; C to 1 Al and 1 Cu", 0.0], ["C to 1 Al; N to 1 Al and 1 Cu; C to 1 Al and 1 Cu", 0.11], ["N to 1 Al; C to 1 Al and 1 Cu", 0.18]], "structure_Å": "C1 0.00 0.00 1.50; H2 -0.38 -0.32 2.48; H3 1.07 0.23 1.57; N4 -0.72 1.14 0.93; C5 -1.99 1.49 1.27; C6 -2.60 0.96 2.55; H7 -2.61 -0.14 2.59; H8 -3.64 1.31 2.64; H9 -2.03 1.33 3.42; Al(s) -0.19 -1.46 0.00; Al(s) 0.16 2.02 -0.62; Cu(s) -2.10 0.27 -0.51; Al(s) -3.00 2.73 -0.02"}, "run_times": ["a search for a fragment's poses with the learned potential PET-MAD (81 atoms): 558 s on 16 vCPUs (AMD EPYC).", "relaxations with a learned potential, and not DFT (81 atoms): 9 s on one shared H100.", "rev-vdW-DF2 relaxation of a slab, 4 runs (72 to 81 atoms): 53 to 244 s each on 16 vCPUs (AMD EPYC, Intel Xeon).", "rev-vdW-DF2 single point on a slab, with a search for lower electronic states, 3 runs (72 to 81 atoms): 18 to 276 s each on 16 vCPUs (AMD EPYC, Intel Xeon).", "r²SCAN+rVV10 single point on a slab, with a search for lower electronic states, 2 runs (72 to 81 atoms): 127 to 152 s each on 16 vCPUs (AMD EPYC, Intel Xeon).", "optB88-vdW single point on a slab, with a search for lower electronic states, 2 runs (72 to 81 atoms): 28 to 90 s each on 16 vCPUs (AMD EPYC, Intel Xeon).", "RPBE single point on a slab, with a search for lower electronic states, 2 runs (72 to 81 atoms): 21 to 109 s each on 16 vCPUs (AMD EPYC, Intel Xeon).", "rev-vdW-DF2 force constants of an adsorbate by finite differences in the DFT code, 2 runs (81 atoms): 372 to 779 s each on 16 vCPUs (AMD EPYC, Intel Xeon)."]}